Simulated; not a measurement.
{"formula": "VS4I", "space_group": "P-1", "property": "band gap", "method": {"name": "HSE06, without phonons or spin–orbit coupling", "program": "dft", "known_error": "In our tests HSE06 left no gap in two magnets that are measured to have one of about 1 eV or more."}, "notes": ["The calculation keeps the crystal's symmetry, so it could miss a gap that needs orbitals or charges to order, or atoms to pair.", "The remaining notes are on the crystal's structure and ground state.", "Without a U, r²SCAN+rVV10 can turn an insulating sulfide or selenide with moments into a metal, as r²SCAN did GaV₄S₈ in our tests, though most such metals had no gap in HSE06 either.", "r²SCAN+rVV10 can give a metal moments that are too large, or that the real one lacks, and can choose the wrong order."], "structure": {"cell": {"a": 6.062, "b": 6.87, "c": 7.608, "alpha": 96.54, "beta": 102.5, "gamma": 101.17}, "sites": [["V", "2i", 0.2505, 0.0007, 0.4994], ["S", "2i", 0.0186, 0.8484, 0.6861], ["S", "2i", 0.0839, 0.2817, 0.5816], ["S", "2i", 0.4193, 0.9548, 0.2398], ["S", "2i", 0.4757, 0.7676, 0.6027], ["I", "2i", 0.2514, 0.4774, 0.0223]], "relaxed_in": "r²SCAN+rVV10", "starting_structure": "a calculated one from the Open Quantum Materials Database"}, "values": {"band_gap_eV": 0.0, "sizes_of_the_largest_moments_within_atomic_spheres_μB": {"V": 1.08}}, "ground_state": {"method": "r²SCAN+rVV10", "program": "dft", "energy_above_hull_meV_per_atom": 20, "band_gap_eV": 0.0, "band_gap_with_spin_orbit_eV": 0.0, "magnetic_order": "antiferromagnetic"}, "run_times": {"this_property": ["HSE06 single point with band energies (12 atoms, 60 k-points, bands at 13 k-points, spin-polarised): 51 s on 32 vCPUs (AMD EPYC).", "PBEsol+U single point, 4 runs (12 atoms, 12 k-points, spin-polarised): 5 to 11 s each on 4 vCPUs, summing to 35 s.", "PBEsol+U search for the lowest filling of the orbitals (12 atoms, 12 k-points, spin-polarised, light settings): 28 s on 4 vCPUs (Intel Xeon Platinum 8175M).", "HSE06 single point (12 atoms, 60 k-points, spin-polarised): 93 s on 32 vCPUs (Intel Xeon).", "Together these used 81 vCPU-minutes."]}}